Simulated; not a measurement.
{"formula": "Sr3BiN", "space_group": "Pm-3m", "property": "lattice thermal conductivity", "of": {"temperature_K": 600}, "method": {"name": "the phonons' Boltzmann equation with three-phonon, four-phonon and isotope scattering, and wave-like tunnelling between branches, on forces from r²SCAN+rVV10", "program": "The DFT code, phono3py 4.13 and FourPhonon 1.3, with our own scripts for the force constants", "known_error": "In our test of r²SCAN near 300 K on 7 crystals with such strongly damped phonons, it was typically a factor of 1.4 from the measured value, and mostly too low."}, "notes": ["The crystal is taken as perfectly ordered, and any mixing of its elements on one kind of site, as in a solid solution, would usually lower the conductivity, and greatly if their masses differ widely.", "The conductivity is a mean over directions, for the perfect lattice as it is at 0 K, whether or not that survives to this temperature.", "The force constants were fitted to the forces in 74 randomly displaced supercells, with Born charges found by perturbation theory with r²SCAN.", "The strongest bonds set the cubic forces' share, which says little of a loosely held atom.", "The carriers' medians are weighted by the heat that each mode carries, and that of the free path needn't be the product of the other two. These medians follow whichever modes still carry the heat, so more scattering can raise them.", "Branches are counted from the lowest at each wavevector.", "The phonons' mesh has 2,197 wavevectors, and a listed mode's share of the heat is that of all its equivalent wavevectors together. The modes nearest Γ also stand for the longer waves that the mesh misses, so their shares, and those of the lowest frequencies, depend on the mesh. The four-phonon rates are sampled at random, so the lifetime and share of a mode that is scattered mostly that way can be far off.", "Tunnelling between branches is in the conductivity, and is left out of the shares of the heat and of the medians.", "The grains' walls are taken to scatter every phonon.", "Wavevectors q are in the reciprocal axes of the conventional cell.", "The vibrations are calculated without spin–orbit coupling, which can shift them with such heavy atoms.", "The remaining notes are on the crystal's structure and ground state.", "The ground state's two gaps alone don't show whether spin–orbit coupling has inverted the bands.", "Without spin–orbit coupling, the gap in r²SCAN+rVV10 of a compound of Pb, Bi or Po can be far wider than the real one, as it is in PbTe and Bi₂Te₃.", "With spin–orbit coupling a gap in r²SCAN+rVV10 is usually too narrow, unless the bands are inverted, so it needn't be nearer the real one than the gap without."], "caution": "Some of these results are doubtful; see the notes after them.", "values": {"conductivity_W_per_m_K": 1.5, "isotopically_pure_conductivity_W_per_m_K": 1.5, "conductivity_in_100_nm_grains_W_per_m_K": 1.3, "frequency_below_which_heat_is_carried_in_100_nm_grains_cm-1": {"50%": 74, "90%": 296}, "percent_of_heat_by_the_lowest_three_branches_in_100_nm_grains": 45, "lattice_thermal_diffusivity_mm2_per_s": 1.0, "isochoric_heat_capacity_MJ_per_m3_K": 1.45, "heat_carriers": {"median_free_path_nm": 2.8, "median_speed_km_per_s": 1.9, "median_lifetime_ps": 1.8, "percent_of_heat_capacity_that_carries_half_the_heat": 8.1}, "frequency_below_which_heat_is_carried_cm-1": {"50%": 65, "90%": 293}, "percent_of_heat_by_frequency_cm-1": {"0 to 50": 40, "50 to 100": 28, "100 to 150": 14, "150 to 200": 4, "200 to 250": 0, "250 to 300": 5, "300 to 350": 5, "over 350": 3}, "percent_of_heat_by_branch": {"1": 15, "2": 19, "3": 16, "4": 1, "5": 5, "6": 6, "7 to 15": 38}, "modes_that_carry_the_most_heat": [{"branch": 3, "at": "q = (1/13, 1/13, 0)", "equivalent_wavevectors": 12, "frequency_cm-1": 28, "speed_km_per_s": 3.7, "lifetime_ps": 11, "percent_of_heat": 3.0}, {"branch": 2, "at": "q = (1/13, 0, 0)", "equivalent_wavevectors": 6, "frequency_cm-1": 13, "speed_km_per_s": 2.5, "lifetime_ps": 34, "percent_of_heat": 2.6}, {"branch": 1, "at": "q = (1/13, 0, 0)", "equivalent_wavevectors": 6, "frequency_cm-1": 13, "speed_km_per_s": 2.5, "lifetime_ps": 34, "percent_of_heat": 2.6}, {"branch": 2, "at": "q = (1/13, 1/13, 0)", "equivalent_wavevectors": 12, "frequency_cm-1": 18, "speed_km_per_s": 2.5, "lifetime_ps": 20, "percent_of_heat": 2.5}, {"branch": 3, "at": "q = (1/13, 1/13, 1/13)", "equivalent_wavevectors": 8, "frequency_cm-1": 34, "speed_km_per_s": 3.6, "lifetime_ps": 14, "percent_of_heat": 2.1}, {"branch": 2, "at": "q = (2/13, 1/13, 0)", "equivalent_wavevectors": 24, "frequency_cm-1": 28, "speed_km_per_s": 2.3, "lifetime_ps": 13, "percent_of_heat": 2.0}, {"branch": 3, "at": "q = (1/13, 0, 0)", "equivalent_wavevectors": 6, "frequency_cm-1": 20, "speed_km_per_s": 4.0, "lifetime_ps": 10, "percent_of_heat": 2.0}, {"branch": 3, "at": "q = (2/13, 1/13, 0)", "equivalent_wavevectors": 24, "frequency_cm-1": 42, "speed_km_per_s": 3.1, "lifetime_ps": 5.4, "percent_of_heat": 1.6}], "heat_capacity_weighted_anharmonic_linewidth_percent_of_frequency": 7.2, "cubic_forces_at_classical_thermal_displacements_percent_of_harmonic": 21, "four_phonon_percent_of_heat_carrying_phonons_scattering": 22, "tunnelling_percent_of_conductivity": 15}, "structure": {"cell": {"a": 5.199}, "sites": [["Sr", "3c", 0, 0.5, 0.5], ["Bi", "1a", 0, 0, 0], ["N", "1b", 0.5, 0.5, 0.5]], "relaxed_in": "r²SCAN+rVV10", "starting_structure": "a calculated one from the Materials Project"}, "ground_state": {"method": "r²SCAN+rVV10", "program": "dft", "energy_above_hull_meV_per_atom": 0, "magnetic_order": "none"}, "notes_on_the_results": {"notes": ["The conductivity would be 33% higher without four-phonon scattering, and 2% lower in the relaxation-time approximation.", "Our own correction for the longest sound waves, which phono3py's mesh samples poorly, gives 6% of the conductivity.", "Tunnelling isn't calculated again for the mean values without four-phonon scattering, with one isotope of each element and in grains, but is held at 0.22 W/(m K).", "By the fitted force constants, the lowest optical mode at Γ is 72 cm⁻¹, with 57% of its kinetic energy on Bi and 43% on Sr; and the lowest mode of the waves that double the cell, at M, is 36 cm⁻¹, with 100% of its kinetic energy on Sr. Under 40 cm⁻¹ the fit can be off by tens of cm⁻¹, and can hide a weak instability.", "At 600 K its phonons are strongly damped. Heat then also shifts their frequencies, which is left out, and can change the value by a third or more.", "A separate calculation of its harmonic spectrum, by frozen waves, found no imaginary mode at its own wavevectors.", "The remaining notes are on the crystal's structure and ground state.", "Learned potentials relaxed some other structures of this formula and put them higher, and DFT didn't calculate them, so one may still be lower."]}, "run_times": {"this_property": ["Drawing of randomly displaced supercells: 1 s on 4 vCPUs (AMD EPYC).", "r²SCAN+rVV10 single point, 62 runs: from 8 s (20 atoms, 18 k-points) to 20 s (30 atoms, 18 k-points) on 16 vCPUs (AMD EPYC), summing to 13 min.", "r²SCAN+rVV10 single point, 16 runs (20 atoms): from 13 s (2×2×2 k-mesh) to 25 s (16 k-points) on 4 vCPUs (AMD EPYC), summing to 5.2 min.", "r²SCAN DFPT permittivity and Born charges with their ground state (5 atoms, 256 k-points, 2,048-point k-mesh for the density and further k-points of its own for the field's response): 40 s on 4 vCPUs (AMD EPYC).", "phono3py and FourPhonon, phonon Boltzmann transport with three-phonon scattering and randomly sampled four-phonon processes, after a fit of force constants to given forces (5 atoms, 2,197 three-phonon q-points): 69 s on 16 vCPUs (AMD EPYC).", "Together these used 4.0 vCPU-hours."]}}